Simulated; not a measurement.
{"material": "amorphous HfO₂", "defect": "La in place of Hf", "method": "These results are calculated by density functional theory, in the hybrid HSE06 unless a key names another functional. The film is modelled by 6 periodic cells, with no surface, which were chosen from 12 for a low energy and a wide gap. First the learned potential PET-MAD-S 1.6 quenched them from the melt at about 70 K/ps, with springs to keep hot anions from pairing. r²SCAN then aged each by keeping whichever of over 100 local disturbances lowered it, and r²SCAN+rVV10 relaxed it to zero stress. Plain r²SCAN then relaxed its atoms once more. Each site is a random Hf atom of a cell. The film only relaxes about the defect, and isn't melted or annealed with it, so an impurity that was there during growth may be bonded otherwise. Our plane-wave PAW DFT code relaxed each charge at fixed volume and spin, first in r²SCAN (500 eV) from distorted starts and from the neighbouring charges' structures, and then in HSE06 (450 eV) from the best of those, at Γ. Spin–orbit coupling and zero-point motion are left out. Charged cells have Kumagai and Oba's correction, and vertical levels that of Gake et al., both in our own code, with the film's dielectric constants from perturbation theory in r²SCAN, at Γ in one to three of its cells.", "known_error": "In our tests, mostly on vacancies, H and main-group guests in oxides and nitrides, a site's thermodynamic level in HSE06 moved by 0.05 eV in VASP at the same structures (root mean square), by 0.2 in a cell four times as large, and by 0.2 with 60% more starts, which moved a mean of six sites by 0.1. Most hardly moved, and a few by 1 eV or more. Those starts moved HSE06's vertical levels by 0.4 eV, and formation energies in both HSE06 and r²SCAN by 0.2, apart from two sites in Si₃N₄. Where we compared them, HSE06's gaps of such cells lay from about 1.5 eV under measured ones (SiO₂ and AlN) to about 1 over (Nb₂O₅), so whether a level near an edge is in a real film's gap isn't settled.", "check_against_measurements": "In HSE06, eleven vertical levels in amorphous oxides were 0.9 eV from measured absorption, photoemission and detrapping energies (root mean square), which misses our bar of 0.6, though an absorption also has the attraction that these leave out. The error in a change was 1.2 eV, against 2.1 for predicting none. HSE06's thermodynamic levels in two silicate glasses failed against redox potentials in melts: under 80% of pairs were in order, and changes were worse than predicting none. A melt compensates each charge and these cells don't, and the errors follow the defect's charge, by about 1 eV for each unit.", "definitions": "A level is the Fermi level at which two relaxed charges are equal in energy, whatever barrier lies between them. A vertical level keeps the atoms of its first charge, and has no attraction between electron and hole. Each method's edges are its own highest filled and lowest empty levels of the same cell with nothing added. They can be tail states, and they and the film's own traps can lie on the miscoordinated atoms that a fast quench leaves. U is the level at which a charge gains an electron less that at which it loses one. It is given only at sites where every carrier is on or beside the defect, and the spin on the La changes in both steps with no bond between anions made or broken, so its mean needn't be the difference of the mean levels. A carrier counts as spread if under about half of it lies in a sphere of 15 atoms' volume. So small a cell can't hold a shallow, hydrogen-like state. A state with no unpaired electron is spin-restricted. Each method has its own state of each charge, which is the lowest that it found, except that one with a spread carrier has to be 0.7 eV lower to count, and one with a carrier trapped elsewhere 0.5 eV. Charges that weren't tried can be lower, as the film itself can trap further carriers. A bond is any contact within 0.45 Å of the covalent radii's sum that no third atom bridges at over 80°. Formation energies have the Fermi level at the method's own valence edge, and exchange atoms with double hcp La and hcp Hf. They leave out what the glass itself gained, where undoing the defect shows a gain. If the La held all the change, its formal valence would be the charge plus 4. An atom's spin or share is that in its Voronoi cell.", "charges_tried": ["0", "−1"], "site": "1 of 6", "place_angstrom": [0.07, 6.25, 0.44], "bonds_of_the_Hf_that_was_there_in_r2scan": "O at 2.03, O at 2.08, O at 2.13, O at 2.13, O at 2.18, O at 2.19, O at 2.26, O at 2.78 Å", "the_host_cells_atoms_by_number_of_bonds_in_r2scan": {"Hf": {"6": 14, "7": 14, "8": 8}, "O": {"2": 1, "3": 41, "4": 29, "5": 1}}, "structure_before_relaxing_made_from_the_r2scan_host": {"lattice_angstrom": [[10.566, 0.143, -0.157], [0.142, 10.863, -0.103], [-0.16, -0.101, 11.085]], "positions_angstrom": {"Hf1": [2.83, 9.88, 4.2], "Hf2": [1.1, 7.46, 5.82], "Hf3": [1.39, 3.92, 6.67], "Hf4": [3.85, 0.9, 6.82], "Hf5": [7.63, 8.93, 0.02], "Hf6": [0.51, 0.97, 2.54], "Hf7": [5.43, 5.91, 0.82], "Hf8": [6.88, 2.79, 9.57], "Hf9": [0.2, 3.37, 9.79], "Hf10": [7.76, 5.95, 9.0], "Hf11": [4.7, 8.28, 9.58], "Hf12": [6.27, 1.46, 5.02], "Hf13": [2.4, 4.17, 1.29], "Hf14": [4.3, 10.54, 1.34], "Hf15": [9.91, 8.02, 3.05], "Hf16": [9.15, 10.54, 5.29], "Hf17": [3.37, 2.3, 9.87], "Hf18": [4.66, 7.24, 6.59], "Hf19": [7.89, 0.35, 2.36], "Hf20": [9.37, 0.56, 10.02], "Hf21": [6.86, 10.21, 8.13], "Hf22": [10.09, 8.23, 8.78], "Hf23": [8.76, 3.55, 6.16], "Hf24": [6.33, 8.5, 3.11], "Hf25": [0.06, 4.59, 3.46], "Hf26": [2.98, 2.38, 4.25], "Hf27": [1.3, 10.69, 7.79], "Hf28": [5.25, 2.62, 1.64], "Hf29": [8.43, 3.65, 1.19], "Hf30": [7.87, 7.48, 5.91], "Hf31": [2.57, 5.91, 9.0], "Hf32": [5.49, 4.24, 6.86], "Hf33": [1.37, 9.25, 11.39], "Hf34": [6.95, 5.21, 3.91], "Hf35": [3.57, 5.76, 3.68], "O36": [3.37, 9.23, 10.92], "O37": [9.57, 8.49, 5.09], "O38": [4.22, 0.54, 4.81], "O39": [8.63, 4.25, 3.15], "O40": [2.27, 2.12, 6.36], "O41": [9.65, 5.28, 9.69], "O42": [1.65, 5.54, 2.61], "O43": [7.63, 1.1, 8.89], "O44": [7.4, 4.0, 7.93], "O45": [3.64, 5.94, 1.58], "O46": [0.39, 12.24, 8.94], "O47": [6.81, 3.52, 5.24], "O48": [5.11, 5.43, 5.17], "O49": [10.19, 3.73, 7.6], "O50": [8.99, 2.66, 10.37], "O51": [10.46, 3.65, 5.08], "O52": [4.62, 2.68, 5.79], "O53": [3.1, 7.26, 5.18], "O54": [4.35, 1.15, 11.2], "O55": [5.33, 8.9, 7.7], "O56": [0.48, 11.11, 0.58], "O57": [2.15, -0.59, 2.12], "O58": [1.9, 2.61, -0.04], "O59": [2.14, 3.74, 8.69], "O60": [1.23, 8.68, 4.12], "O61": [7.28, 10.46, 4.15], "O62": [7.04, 4.73, 10.56], "O63": [3.84, 1.41, 2.5], "O64": [6.16, 7.8, 1.01], "O65": [2.97, 0.69, 8.67], "O66": [1.38, 2.88, 2.81], "O67": [6.01, 9.84, 10.01], "O68": [10.43, 4.32, 0.96], "O69": [8.49, 10.78, 0.35], "O70": [8.93, 7.05, 7.67], "O71": [0.64, 8.7, 7.35], "O72": [0.51, 8.13, 1.46], "O73": [8.61, 9.6, 9.19], "O74": [5.5, 6.5, 3.01], "O75": [8.98, 7.48, 10.52], "O76": [10.68, 6.4, 4.44], "O77": [6.57, 1.85, 3.04], "O78": [4.28, 3.85, 0.23], "O79": [2.4, 4.37, 4.91], "O80": [1.57, 5.08, 10.73], "O81": [3.95, 5.31, 7.51], "O82": [3.97, 3.81, 2.96], "O83": [7.83, 7.12, 3.82], "O84": [8.25, 5.44, 5.61], "O85": [5.99, 8.08, 5.23], "O86": [9.84, 10.76, 3.3], "O87": [0.06, 11.17, 6.43], "O88": [6.11, -0.6, 1.78], "O89": [9.62, 6.34, 2.04], "O90": [6.39, 6.3, 7.3], "O91": [4.21, 6.37, 10.19], "O92": [3.28, 7.69, 8.19], "O93": [6.61, 7.43, 9.67], "O94": [6.91, 2.36, 0.45], "O95": [5.85, 0.65, 6.95], "O96": [9.22, 1.97, 2.02], "O97": [1.09, 7.4, 10.07], "O98": [8.2, 1.56, 5.74], "O99": [6.47, 4.42, 1.95], "O100": [8.0, 9.49, 6.66], "O101": [0.52, 9.84, 9.56], "O102": [8.29, 8.94, 2.13], "O103": [1.32, 5.94, 7.26], "O104": [1.69, 0.76, 4.18], "O105": [2.78, 10.13, 6.31], "O106": [4.37, 9.18, 3.05], "O107": [5.03, 2.86, 8.65], "La108": [0.07, 6.25, 0.44]}}, "gap_in_hse06_ev": 5.63, "gap_in_r2scan_ev": 4.49, "levels": [{"charges": "0/−1", "above_valence_edge_in_hse06_ev": 1.0, "below_conduction_edge_in_hse06_ev": 4.63, "above_valence_edge_in_r2scan_ev": 0.37, "notes_on_hse06": ["Here the spin changes on the atoms beside the La, and hardly on the La itself."]}], "vertical_levels": [{"from_charge": "0", "to_charge": "−1", "above_valence_edge_in_hse06_ev": 2.73, "below_conduction_edge_in_hse06_ev": 2.9}], "states_in_hse06": [{"charge": "0", "unpaired_electrons": 1, "carriers": "on or beside the defect", "lowest_of_the_charges_tried_at_fermi_levels": "below 1.00 eV", "formation_energy_in_r2scan_ev": 4.24, "bonds_of_the_added_La": "O at 2.30, O at 2.31, O at 2.32, O at 2.32, O at 2.35, O at 2.41, O at 2.65, O at 2.76 Å", "atoms_with_most_spin": [{"atom": "O41", "spin": 0.65, "from_the_added_atom_angstrom": 2.7, "bonds": "Hf at 2.10, Hf at 2.18, La at 2.65 Å"}, {"atom": "O49", "spin": 0.29, "from_the_added_atom_angstrom": 4.7, "bonds": "Hf at 2.09, Hf at 2.15, Hf at 2.18 Å"}], "unpaired_electrons_tried_in_either_method": [1], "starts": {"HSE06": 3, "r²SCAN": 8}, "largest_force_ev_per_angstrom": 0.019, "relaxed_positions_of_atoms_that_moved_over_0.15_angstrom": {"Hf3": [1.35, 4.06, 6.64], "Hf15": [9.91, 8.38, 3.06], "Hf25": [0.09, 4.58, 3.65], "Hf33": [1.36, 9.39, 11.33], "O41": [9.68, 5.18, 9.37], "O42": [1.7, 5.42, 2.74], "O49": [10.14, 3.88, 7.66], "O51": [10.44, 3.42, 5.15], "O56": [0.51, 11.27, 0.53], "O72": [0.36, 8.53, 1.47], "O75": [8.86, 7.38, 10.36], "O76": [10.98, 5.89, 5.09], "O79": [2.53, 4.3, 4.96], "O89": [9.96, 6.5, 2.66], "O97": [1.17, 7.56, 10.08], "O103": [1.36, 6.02, 7.49], "La108": [0.16, 6.34, 0.64]}}, {"charge": "−1", "unpaired_electrons": 0, "lowest_of_the_charges_tried_at_fermi_levels": "above 1.00 eV", "formation_energy_in_r2scan_ev": 4.61, "correction_included_in_hse06_ev": 0.11, "bonds_of_the_added_La": "O at 2.30, O at 2.32, O at 2.33, O at 2.34, O at 2.38, O at 2.43, O at 2.44, O at 2.82 Å", "unpaired_electrons_tried_in_either_method": [0], "starts": {"HSE06": 1, "r²SCAN": 8}, "largest_force_ev_per_angstrom": 0.032, "relaxed_positions_of_atoms_that_moved_over_0.15_angstrom": {"Hf3": [1.34, 4.06, 6.58], "Hf15": [9.94, 8.39, 3.06], "Hf29": [8.45, 3.53, 1.28], "O42": [1.71, 5.43, 2.74], "O51": [10.46, 3.39, 5.03], "O56": [0.51, 11.26, 0.54], "O62": [6.9, 4.8, 10.5], "O68": [10.33, 4.27, 1.22], "O72": [0.37, 8.52, 1.48], "O75": [8.85, 7.5, 10.39], "O76": [11.01, 5.86, 5.07], "O79": [2.58, 4.29, 4.94], "O89": [9.92, 6.52, 2.68], "O97": [1.15, 7.57, 10.08], "O103": [1.35, 6.02, 7.48], "La108": [0.08, 6.32, 0.62]}}]}